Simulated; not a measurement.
{"formula": "Rb2ZrSeS2", "space_group": "Cmcm", "property": "electric field gradients and quadrupole couplings", "method": {"name": "r²SCAN+rVV10", "program": "dft", "known_error": "In our tests on 74 crystals, 83 quadrupole couplings of various elements lay typically 10% from the measured ones, and within 25% four times in five, though small ones can be far off."}, "notes": ["The gradients are for atoms at rest. Vzz is the tensor's principal value of largest size. A coupling is the size of eQVzz/h, for the isotope's tabulated quadrupole moment Q (Stone, IAEA, INDC(NDS)-0833, 2021).", "The remaining notes are on the crystal's structure and ground state.", "The gap in r²SCAN+rVV10 is typically 20 to 30% too narrow, by our tests."], "caution": "Some of these results are doubtful; see the notes after them.", "structure": {"cell": {"a": 12.11, "b": 9.077, "c": 6.818}, "sites": [["Rb", "8g", 0.1601, 0.1713, 0.25], ["Zr", "4c", 0, 0.5812, 0.25], ["Se", "4c", 0, 0.8547, 0.25], ["S", "8e", 0.3586, 0, 0]], "relaxed_in": "r²SCAN+rVV10", "starting_structure": "a guess, made by putting other elements into another crystal's structure, and relaxing or resizing it with learned potentials"}, "values": {"sites": {"Rb": {"Vzz_1e21_V_per_m2": -3.2, "asymmetry": 0.95, "Vzz_axis": "at 57° to its shortest bond (to S)", "isotope": "87Rb", "quadrupole_coupling_size_MHz": 10.3, "highest_NQR_line_MHz": 5.88}, "Zr": {"Vzz_1e21_V_per_m2": 5.72, "asymmetry": 0.43, "isotope": "91Zr", "quadrupole_coupling_size_MHz": 24.3, "highest_NQR_line_MHz": 7.07}, "Se": {"Vzz_1e21_V_per_m2": -3.62, "asymmetry": 0.12}, "S": {"Vzz_1e21_V_per_m2": -0.27, "asymmetry": 0.2, "isotope": "33S", "quadrupole_coupling_size_MHz": 0.455, "highest_NQR_line_MHz": 0.229}}}, "ground_state": {"method": "r²SCAN+rVV10", "program": "dft", "energy_above_hull_meV_per_atom": 0, "magnetic_order": "none"}, "notes_on_the_results": {"notes": ["Where the asymmetry is near 1, Vzz's sign and axis say little.", "The remaining notes are on the crystal's structure and ground state.", "The crystal's relaxation began in space group C2/c with 12 atoms in the primitive cell, and ended within 0.03 Å of the higher symmetry of space group Cmcm."]}, "run_times": {"this_property": ["r²SCAN+rVV10 single point with electric field gradients (12 atoms, 96 k-points): 21 s on 4 vCPUs (Intel Xeon)."]}}